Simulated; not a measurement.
{"formula": "Fe7C3", "space_group": "Pnma", "property": "relaxed structure and ground state", "method": {"name": "r²SCAN0", "program": "dft", "in_general": "The crystal is relaxed with density functional theory in a plane-wave PAW code, using r²SCAN0, a hybrid of r²SCAN with a quarter of exact exchange, with spin. DFT starts from a learned potential's guess (PET-MAD or PET-OMat) where that lies near the starting structure, and from the starting structure too where the guess goes far. A few collinear magnetic orders are tried wherever a moment survives, and the relaxation keeps the starting symmetry unless such an order lowers it. All this is at 0 K, for perfectly ordered crystals, without zero-point energy, spin–orbit coupling, a Hubbard U or long-range dispersion forces. Here r²SCAN relaxes each crystal first and searches its magnetic orders. r²SCAN0 then relaxes it again on a coarser k-mesh, and its energy is corrected to the usual mesh by the change that r²SCAN shows between the two. In HSE06, where we tested it, that leaves an error of about 2 meV per atom in an insulator, and up to 20 in a metal. Where both functionals give a crystal no moments and a gap of over 0.15 eV, and r²SCAN shows that the coarser mesh displaces its structure, that is corrected in the same way.", "caveats": ["In a magnetic alloy or element, r²SCAN0 has several states of the d orbitals, and one of lower symmetry may lie below this one. In our tests in HSE06 one did in four of eight such metals, by 0.04 to 0.21 eV per atom."]}, "notes": ["r²SCAN0 began from r²SCAN's result, and ran on a coarser k-mesh. Its energy is corrected to the usual mesh by the change that r²SCAN shows between the two, which in a metal leaves it uncertain by 5 to 20 meV per atom."], "caution": "Some of these results are doubtful; see the notes after them.", "structure": {"cell": {"a": 4.669, "b": 7.065, "c": 12.579}, "sites": [["Fe", "4c", 0.0433, 0.25, 0.1153], ["Fe", "4c", 0.2456, 0.25, 0.9152], ["Fe", "4c", 0.198, 0.25, 0.7053], ["Fe", "8d", 0.0558, 0.0648, 0.3083], ["Fe", "8d", 0.2551, 0.5611, 0.0303], ["C", "4c", 0.4709, 0.25, 0.0596], ["C", "8d", 0.0307, 0.0292, 0.8365]], "relaxed_in": "r²SCAN0", "starting_structure": "a calculated one from the Materials Project", "before_relaxation": {"space_group": "Pnma", "cell": {"a": 4.517, "b": 6.857, "c": 11.762}, "sites": [["Fe", "4c", 0.077, 0.25, 0.1279], ["Fe", "4c", 0.2754, 0.25, 0.9123], ["Fe", "4c", 0.3022, 0.25, 0.6994], ["Fe", "8d", 0.058, 0.0637, 0.309], ["Fe", "8d", 0.2476, 0.5663, 0.0162], ["C", "4c", 0.4674, 0.25, 0.0613], ["C", "8d", 0.0436, 0.0261, 0.8521]]}}, "values": {"volume_Å3_per_atom": 10.37, "density_g_per_cm3": 6.83, "formation_energy_eV_per_atom": 0.346, "band_gap_eV": 0.0, "magnetic_order": "antiferromagnetic", "net_spin_moment_μB_per_formula_unit": 0.0, "largest_atomic_spin_moment_μB": 3.34}, "notes_on_the_results": {"notes": ["Relaxed Fe₇C₃: space group Pnma, 40 atoms in the primitive cell, 10.37 Å³ per atom, 6.83 g/cm³", "Neighbours: Fe1 has 4 C (2 at 2.09, 1 at 2.12 and 1 at 2.76 Å) and 11 Fe at 2.64 to 2.89 Å. Fe2 has 3 C at 2.10 Å and 11 Fe at 2.60 to 2.78 Å. Fe3 has 4 C (2 at 2.26 and 2 at 2.40 Å) and 10 Fe at 2.53 to 2.82 Å. Fe4 has 3 C (1 at 1.98, 1 at 2.07 and 1 at 2.15 Å) and 11 Fe at 2.53 to 2.93 Å [1 more C at 2.84 Å]. Fe5 has 4 C (2 at 2.15 to 2.17 and 2 at 2.45 to 2.73 Å, the nearest two 147° apart) and 11 Fe at 2.56 to 2.93 Å. C1 has 9 Fe (6 at 2.10 to 2.17, 2 at 2.45 and 1 at 2.76 Å). C2 has 8 Fe (7 at 1.98 to 2.40 and 1 at 2.73 Å).", "Formation energy: 0.346 eV per atom, from ferromagnetic bcc Fe (space group Im-3m) and graphite (space group P6_3/mmc).", "Magnetism: antiferromagnetic, with no net moment. Spins are parallel out to 2.56 Å, and opposed in all of the Fe3–Fe3 pairs at 2.59 Å and in none of the Fe2–Fe3 pairs at 2.60 Å. The moments within atomic spheres, whose radii are about 0.4 of each atom's shortest bond and so grow with it, are Fe1 ±3.29, Fe2 ±3.34, Fe3 ±3.21, Fe4 ±3.16, Fe5 ±3.32, C1 ±0.17, C2 ±0.03 μB. r²SCAN puts a state with other moments lower, but this is the lowest that r²SCAN0 reached. In r²SCAN itself, the best order with opposed spins lies 45 meV per Fe above parallel spins.", "A second start, with a U on the open shells, didn't converge in at least one of the states that were compared. So a lower state may have been missed, which can lie 0.2 eV per atom below this one. In a magnetic alloy or element, r²SCAN0 has several states of the d orbitals, and one of lower symmetry may lie below this one. In our tests in HSE06 one did in four of eight such metals, by 0.04 to 0.21 eV per atom.", "r²SCAN had relaxed the crystal to 9.12 Å³ per atom.", "Band gap (r²SCAN0): none, so it is a metal."]}, "run_times": {"this_calculation": ["The learned potential PET-OMat, first guess at the structure, which DFT may not use (40 atoms): 9 s on 4 vCPUs (AMD EPYC).", "r²SCAN single point, 50 runs: from 15 s (40 atoms, 30 k-points, spin-polarised) to 6.6 min (40 atoms, 240 k-points, spin-polarised) on 16 vCPUs, summing to 53 min.", "r²SCAN relaxation, 4 runs (40 atoms, spin-polarised): from 2.0 min (126 k-points, 7 steps) to 2.8 min (96 k-points, 9 steps) on 16 vCPUs (AMD EPYC), summing to 9.7 min.", "r²SCAN0 single point, 3 runs (40 atoms, 30 k-points, spin-polarised): 48 to 57 min each on 32 vCPUs, summing to 2.6 h.", "r²SCAN0 single point, with its SCF unconverged, 2 runs (40 atoms, 30 k-points, spin-polarised): 5.7 to 11 min each on 32 vCPUs (AMD EPYC).", "r²SCAN0 relaxation, 3 runs (40 atoms, 30 k-points, spin-polarised): from 76 min (6 steps) to 6.6 h (22 steps) on 32 vCPUs (AMD EPYC), summing to 12 h.", "Together these used 487 vCPU-hours."]}}